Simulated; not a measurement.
{"formula": "Zn2InAl2", "space_group": "I4/mmm", "property": "optical response and colour of a metal", "method": {"name": "r²SCAN", "program": "dft", "known_error": "In our tests on 21 metals, its reflectance near 633 nm missed the measured one by 4 percentage points in the median, but by 19 to 28 in copper, TiN and AuAl₂, and in an earlier test by 38 in VN."}, "notes": ["The spectrum is that of independent particles, without local fields or spin–orbit coupling. The free electrons' damping isn't calculated, but taken as 0.1 eV. The transitions between bands are smeared by 0.1 eV, and their lifetimes, which would smooth peaks and dips, are left out.", "A reflectance is a flat surface's at normal incidence, and the colour is that of its mirror reflection in daylight. They and ε are means over polarisations. The film is free-standing and has that mean ε, and the sunlight is AM1.5G. The sphere is far smaller than the wavelength, and a value for a range is a mean over photon energy. The dip is the lowest clear local minimum from 390 to 750 nm, and its place is only rough.", "The lowest plasmon is taken as the first energy at which ε₁ rises through zero with an ε₂ under 2, or under 5 if that zero is sharp. The strongest peak of energy loss can lie far higher. Over 8 eV ε₁ often grazes zero, so the plasmon can be many eV wide, and another zero could have counted. Its energy hasn't been tested against measurement."], "values": {"unscreened_plasma_energy_of_free_electrons_eV": 8.15, "least_unscreened_plasma_energy_over_polarisations_eV": 5.56, "polarisation_of_plasmon_and_onset": "across c", "lowest_plasmon_eV": 12.74, "interband_onset_eV": null, "reflectance_percent": {"450 nm": 82, "550 nm": 79, "633 nm": 74, "650 nm": 74}, "permittivity_at_633_nm": {"ε1": -23, "ε2": 36}, "dip_in_reflectance": {"wavelength_nm": 630, "reflectance_percent": 74}, "interband_ε2": {"0.5 eV": 45, "0.75 eV": 61, "1 eV": 63, "1.25 eV": 86, "1.5 eV": 51, "2 eV": 37, "3 eV": 12, "5 eV": 1.8}, "plasmonic_quality_−ε1/ε2_at_633_nm": 0.62, "colour_CIELAB": {"L*": 91, "a*": -2, "b*": -3, "C*": 4}, "sunlight_absorbed_by_an_opaque_piece_percent": 19, "daylight_through_a_10_nm_film_percent": 8, "width_of_hyperbolic_range_eV": 0.0, "absorption_of_a_small_sphere_in_water_um2_per_um3": {"400 to 700 nm": 5.6, "700 to 1350 nm": 1.5}, "mean_interband_ε2_from_800_to_2500_nm": 64}, "structure": {"cell": {"a": 3.978, "c": 11.558}, "sites": [["Zn", "4e", 0, 0, 0.3953], ["In", "2a", 0, 0, 0], ["Al", "4d", 0, 0.5, 0.25]], "relaxed_in": "r²SCAN", "starting_structure": "a calculated one from the Open Quantum Materials Database"}, "ground_state": {"method": "r²SCAN", "program": "dft", "energy_above_hull_meV_per_atom": 77, "magnetic_order": "none"}, "notes_on_the_results": {"notes": ["The free electrons' plasma energy is 8.15 eV (9.2 across c and 5.6 along c). The plasmon is given for light polarised across c, where the crystal conducts best. With the transitions between bands, the lowest plasmon lies at 12.74 eV, where that polarisation's ε₁ rises through zero and ε₂, with the free electrons' part, is 0.30.", "Up to 8 eV, the mean ε₂ of the transitions between bands has a local peak of 89 at 1.3 eV. For light polarised across c, the ε₂ of the transitions between bands is already over 1 at 0.3 eV, the lowest energy that is looked at, so no onset is given. A clear window, in which it stays under 1 just above the plasmon, is looked for only where the plasmon lies under 5 eV.", "At 633 nm, depending on the polarisation, it reflects 71% across c and 80% along c, a contrast of 9 points.", "The absorption of a small sphere of it in water has no strong, clear peak between 0.5 and 5 eV, but rises to 52 μm² per μm³ by 5 eV. The sphere's plasmon needs ε₁ near −3.5 and a small ε₂.", "From 0.56 eV to 1.29 eV, ε₁ is negative for one polarisation and positive for another. But to count as hyperbolic it has to be larger in size than ε₂ in both, and no such range is 0.05 eV wide. Within that stretch it comes nearest at 0.84 eV, where ε is −100 + 71i across c and 57 + 66i along c."]}, "run_times": {"this_property": ["r²SCAN single point with independent-particle optics (5 atoms, 800 k-points, 400-point k-mesh for the optics, 51 bands, k·p interpolation between the k-points): 37 s on 4 vCPUs (AMD EPYC)."]}}